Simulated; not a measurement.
{"formula": "Sr2Bi2Se5", "space_group": "P-3m1", "property": "effective masses", "method": {"name": "r²SCAN+rVV10 without spin–orbit coupling or phonons, as the bare bands' conductivity masses, averaged over each edge's carriers at 300 K", "program": "The DFT code and BoltzTraP2 26.3.1"}, "notes": ["A carrier's mass is the harmonic mean over directions.", "The distance to the next band is the least at one k-point, among the states within 0.1 eV of the edge.", "Spin–orbit coupling on its heavy atoms can change the masses markedly.", "The remaining notes are on the crystal's structure and ground state.", "The ground state's two gaps alone don't show whether spin–orbit coupling has inverted the bands.", "Without spin–orbit coupling, the gap in r²SCAN+rVV10 of a compound of Pb, Bi or Po can be far wider than the real one, as it is in PbTe and Bi₂Te₃.", "With spin–orbit coupling a gap in r²SCAN+rVV10 is usually too narrow, unless the bands are inverted, so it needn't be nearer the real one than the gap without."], "caution": "Some of these results are doubtful; see the notes after them.", "values": {"electron_mass_mₑ": 0.29, "electron_masses_by_direction_mₑ": {"in the ab plane": 0.21, "along c": 1.1}, "electron_density_of_states_mass_mₑ": 0.33, "effective_density_of_conduction_states_at_300_K_per_cm3": 4.7e+18, "conduction_bottom_at": "Γ", "distance_to_the_next_conduction_band_eV": 0.07, "hole_mass_mₑ": 0.83, "hole_masses_by_direction_mₑ": {"in the ab plane": 0.56, "along c": 15}, "hole_density_of_states_mass_mₑ": 0.9, "effective_density_of_valence_states_at_300_K_per_cm3": 2.2e+19, "valence_top_at": "Γ", "distance_to_the_next_valence_band_eV": 0.79}, "structure": {"cell": {"a": 4.27, "c": 16.909}, "sites": [["Sr", "2d", "1/3", "2/3", 0.1094], ["Bi", "2c", 0, 0, 0.3316], ["Se", "1a", 0, 0, 0], ["Se", "2d", "1/3", "2/3", 0.4189], ["Se", "2d", "1/3", "2/3", 0.7819]], "relaxed_in": "r²SCAN+rVV10", "starting_structure": "a calculated one, made by putting other elements into a structure from the Materials Project or the Crystallography Open Database and relaxing it with the learned potential PET-OMat"}, "ground_state": {"method": "r²SCAN+rVV10", "program": "dft", "energy_above_hull_meV_per_atom": 36, "magnetic_order": "none"}, "notes_on_the_results": {"on_the_method": {"known_error": "Spin–orbit coupling takes much of this crystal's gap, so these masses can be far off, which our tests don't cover."}}, "run_times": {"this_property": ["r²SCAN+rVV10 single point with band energies (9 atoms, 144 k-points, bands at 27 k-points): 20 s on 4 vCPUs (AMD EPYC).", "r²SCAN+rVV10 single point with band energies, 5 runs (9 atoms, 144 k-points): from 9 s (bands at 54 k-points) to 12 s (bands at 320 k-points) on 16 vCPUs (AMD EPYC), summing to 51 s.", "BoltzTraP2, band interpolation and Boltzmann transport (9 atoms, 3 bands, 211 irreducible k-points): 11 s on 4 vCPUs (AMD EPYC).", "Together these used 16 vCPU-minutes."]}}